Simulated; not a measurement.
{"material": "amorphous Si₅₂Al₃₅Y₁₃ oxynitride with 15% N", "nominal_atomic_percent": {"Al": 13.27, "N": 9.31, "O": 52.77, "Si": 19.72, "Y": 4.93}, "how_its_cells_were_made": "The learned potential PET-MAD-S 1.6 cooled 6 melts of about 102 atoms (starting temperature 3800 to 4300 K) at 83 to 94 K/ps, with its pressure corrected to DFT's, to 45% of their starting temperature, and then to 300 K in a few ps. VASP, in r²SCAN+rVV10 without spin, then relaxed each glass's atoms and volume at 0 K. Springs kept the hot anions from pairing. So fast a quench leaves more disorder than a real glass has, and the composition may really crystallise or unmix.", "cell": "Number 4 of 6. One cell's values scatter about the glass's.", "atoms_in_the_cell": {"Al": 13, "N": 10, "O": 52, "Si": 20, "Y": 5}, "structure": {"method": "A learned potential's quench, last relaxed in r²SCAN+rVV10 by our DFT code.", "cubic_cell_side_angstrom": 10.736, "positions_angstrom": {"Al": [[0.89, 3.52, 6.01], [1.97, 6.82, 9.37], [3.89, 3.43, 1.35], [0.36, 1.27, 4.06], [9.63, 0.1, 9.52], [8.4, 8.73, 10.58], [5.48, 8.22, 0.46], [1.93, 3.91, 3.6], [8.6, 5.1, 5.97], [7.29, 2.39, 5.32], [5.19, 2.25, 9.65], [4.42, 6.01, 2.32], [5.98, 3.65, 7.33]], "N": [[5.87, 4.77, 8.85], [0.81, 2.65, 2.95], [1.56, 10.37, 7.04], [0.19, 1.89, 5.79], [3.23, 5.65, 8.74], [3.93, 0.85, 5.91], [7.43, 0.65, 5.64], [5.02, 1.03, 0.24], [1.21, 8.9, 1.66], [5.44, 3.1, 5.24]], "O": [[0.89, 4.87, 4.73], [3.62, 3.11, 9.73], [10.26, 1.06, 8.25], [5.7, 5.18, 3.33], [9.92, 4.08, 9.31], [7.51, 3.23, 3.79], [0.56, 9.85, 9.67], [7.59, 3.76, 6.5], [5.58, 7.36, 1.98], [8.72, 9.49, 8.82], [5.1, 10.1, 8.87], [5.12, 10.72, 2.89], [0.49, 6.59, 2.91], [1.76, 0.1, 4.25], [2.41, 8.37, 8.74], [4.89, 4.83, 0.76], [6.02, 2.07, 8.13], [3.51, 9.23, 4.99], [8.65, 7.55, 1.4], [4.05, 9.29, 0.57], [3.17, 4.57, 2.55], [10.14, 4.59, 6.76], [5.23, 2.67, 2.44], [5.99, 7.52, 4.89], [9.07, 5.69, 4.34], [5.23, 6.7, 7.2], [8.93, 7.15, 9.73], [1.61, 6.56, 0.32], [2.81, 0.19, 9.56], [0.47, 6.32, 8.46], [7.25, 1.22, 1.7], [9.74, 10.1, 6.2], [5.22, 7.09, 9.92], [4.0, 3.46, 7.23], [9.12, 2.85, 0.8], [6.73, 8.92, 6.88], [2.6, 3.24, 5.16], [6.82, 9.21, 0.16], [9.62, 0.42, 3.77], [7.43, 5.46, 0.45], [0.93, 3.28, 0.3], [9.97, 5.31, 0.82], [8.15, 1.1, 9.86], [2.91, 2.03, 1.44], [1.48, 3.85, 7.85], [9.53, 9.97, 0.47], [7.93, 9.16, 4.25], [3.03, 7.2, 2.48], [0.72, 0.73, 0.98], [10.66, 7.26, 5.59], [7.9, 6.6, 6.66], [6.62, 3.07, 10.64]], "Si": [[8.81, 6.32, 0.37], [5.95, 3.64, 3.68], [6.44, 7.41, 6.43], [10.19, 3.86, 0.17], [3.94, 2.49, 5.79], [4.85, 6.17, 8.68], [1.93, 9.89, 8.66], [1.32, 2.15, 1.45], [10.67, 6.22, 4.39], [0.09, 4.78, 8.21], [1.52, 7.24, 1.78], [3.08, 4.02, 8.49], [5.63, 1.08, 1.82], [0.42, 9.92, 0.67], [7.82, 1.99, 0.41], [0.07, 0.58, 6.82], [4.26, 10.46, 10.18], [8.69, 10.47, 4.88], [6.22, 4.71, 10.49], [2.66, 10.51, 5.62]], "Y": [[7.41, 7.21, 3.26], [6.95, 10.73, 8.09], [9.65, 7.99, 7.4], [5.7, 9.94, 5.0], [3.11, 9.52, 2.77]]}}, "density": {"method": "The volume that VASP's r²SCAN+rVV10 gave after the learned potential's quench.", "known_error": "It was 4% from the measured density (root mean square) in 45 oxide glasses and dense films.", "g_per_cm3": 3.12}, "thermal_conductivity": {"method": "Calculated by the harmonic theory of Allen and Feldman, in r²SCAN+rVV10 without spin, by our plane-wave PAW DFT code. That relaxed the cell's atoms again at its volume, to 0.003 eV/Å, and found its force constants by perturbation theory, at 500 eV and Γ. They were interpolated to 4×4×4 wavevectors, with the long-ranged forces of the Born charges. A mode's diffusivity sums its couplings to the others by the heat flux, and we gave that sum's delta function a Gaussian's standard deviation of 1.5 meV, which is four spacings of the lower half of the modes. The modes have Bose–Einstein statistics, and the structure is frozen at every temperature. Anharmonicity, the long free paths of sound waves, any electrons' heat and a film's interfaces are left out.", "known_error": "It usually reads low, and it failed its check on films. For about 55 bulk oxide glasses at room temperature, it gave a median 0.8 of the measured value, and 0.65 to 1.1 for eight in ten. About a quarter of those were measured as diffusivities, which we multiplied by our own heat capacities. For 19 oxide and nitride films the median was 0.8 too, but that range was 0.5 to 1.6, and it predicted the changes between one laboratory's films no better than assuming none. In–Zn and In–Ga–Zn oxides read 0.45 to 0.75, and no oxide of Hf or Zr could be checked. Other temperatures are nearly unchecked, and the cold values can be much lower still, as Si₃N₄'s was at 100 K.", "cautions": ["Some of these results are doubtful; see the notes after them."], "at_300_k_w_per_m_k": 1.02, "along_x_y_and_z_at_300_k_w_per_m_k": [1.04, 0.998, 1.03], "by_temperature_w_per_m_k": {"100 K": 0.467, "150 K": 0.676, "200 K": 0.828, "250 K": 0.939, "300 K": 1.02, "400 K": 1.13, "500 K": 1.2, "600 K": 1.24}, "notes_on_the_results": {"cautions": ["In this cell, some interpolated modes away from Γ are imaginary, and are left out."]}}, "dielectric_response": {"method": "Perturbation theory in r²SCAN+rVV10 by our DFT code, on a shifted 2×2×2 mesh, with the ions' part from the harmonic modes at Γ. One soft mode can dominate that part in a cell.", "known_error": "These weren't themselves checked against measurements. In 356 oxide cells both constants were a median 2% above those of a method in VASP, whose static constant erred by about 25% against measured oxides. That one was 1.6 to 1.8 times too high for five of nine films with much La or Zr, and only 0.4 to 0.6 of the four highest measured constants, those of Nb₂O₅, SrTa₂O₆, LaLuO₃ and a bismuth borate.", "electronic_dielectric_constant": 2.91, "static_dielectric_constant": 9.31, "mean_born_charges_e": {"Al": 2.75, "N": -2.15, "O": -1.86, "Si": 3.2, "Y": 3.65}}, "run_times": ["r²SCAN+rVV10 relaxation, perturbation theory with a field and Allen–Feldman sums in our DFT code (100 atoms): 425 s on 16 vCPUs (AMD EPYC)."]}